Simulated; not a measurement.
{"material": "Hf₂Ni on Ga₂AsSb(001)", "family": "metallic compounds on III–V and II–VI semiconductors", "design": {"semiconductor": "Ga2AsSb", "face": "(001)", "contact": "Hf2Ni"}, "name": "Hf₂Ni on Ga₂AsSb(001)", "semiconductor": "Ga2AsSb", "semiconductor_face": "(001)", "contact": "Hf2Ni", "contact_structure": "relaxed from COD 1524523", "contact_space_group": "I4/mcm", "spin": "none, so any magnetic order is left out", "terminating_element": null, "segregated_element": null, "method": "Periodic cells of alternating semiconductor and contact, each with two interfaces and its own orientation of the contact, which takes the strain. The learned potential PET-MAD chose each cell's endings and arrangement. Our DFT code then relaxed all but the semiconductor's middle in r²SCAN (with that build's own PAW datasets, at 480 eV). That build's own runs of the bulk crystals set its energies and levels against tables of the crystals' lattices, energies of formation and HSE06 band edges. Those tables and the comparison with measurements were made beforehand, with older builds of our DFT code. A barrier joins r²SCAN's Fermi level to the bulk's HSE06 band edges through the electrostatic potential in that middle, with spin–orbit coupling in the valence edge. It and the interface energy are means of the cell's two interfaces. The interface energy is against the bulk semiconductor and the strained contact, whose strain energy is the learned potential's, at the chemical potentials given, which are in the middle of any range that is left free, and against the pure element for any added atoms. That with no reservoir has each cell at the potentials that favour it least, of those that the two crystals allow with the difference between the two mixed elements held as given. A relaxation has settled once its forces are under 0.12 eV/Å and the next step promises under 0.03 eV, or once they are under 0.35 eV/Å and two steps have gained under 0.03 eV.", "check_against_measurements": {"summary": "This method failed its comparison with measurements on such contacts. Against 47 published barriers of cleanly laid contacts on III–V crystals, nearly all pure metals and two on an antimony-covered face, it was 0.30 eV off (root mean square), and 0.19 eV too low on average. The difference between two contacts on one crystal was 0.22 eV off, which is worse than the 0.17 eV of predicting none, though the difference between two semiconductors under one metal did beat that. These compounds, the ordered alloys and interface energies are unchecked. So these values are this method's, and aren't known to be a real contact's.", "properties": {}}, "notes": ["arsenic's chemical potential is against its layers as r²SCAN relaxed them, which lie much further apart than in grey arsenic", "every interface is clean and at 0 K; the search lets the outer 3 to 4 Å of each crystal mix, which for a reactive metal can take up most or all of the contact, as that may be only 11 Å thick", "the search is short and can miss the lowest arrangement, and the barriers have no image lowering or band bending", "the k-mesh is shifted to leave out the zone's centre, so states at a band's very edge aren't sampled; a negative barrier means that the Fermi level lies in the band, and its size is rough", "VASP supplied the band edges' small steps from the k-mesh to the true extrema, and the spin–orbit shift", "the two mixed elements' chemical potentials differ as the energies of formation of GaAs and GaSb do, or as nearly as the contact allows", "Ga₂AsSb is an ordered crystal, which stands for the alloy with equal parts", "a parent compound's calculated gap is 0.2 to 0.4 eV too narrow, so this crystal's is probably narrower than the real alloy's"], "caution": "Some of these results are doubtful; see the notes after them.", "electron_barrier_eV": 0.03, "hole_barrier_eV": 0.39, "hse06_band_gap_eV": 0.41, "interface_energy_J_per_m2": -0.0, "interface_energy_with_no_reservoir_J_per_m2": 0.11, "values_are": "means over the cells", "cells_without_a_result": 0, "barrier_standard_error_eV": 0.16, "barrier_standard_error_is": "from the difference between a cell's two interfaces", "chemical_potentials_against_the_elements_eV": {"Ga": -0.2, "As": -0.63, "Sb": -0.2, "Hf": -0.24, "Ni": -0.48}, "cells": [{"contact_face": "(101)", "contact_strains_percent": [1.2, -1.7], "area_angstrom2": 104.6, "formula": "As27Ga48Hf61Ni29Sb24", "electron_barrier_eV": -0.11, "hole_barrier_eV": 0.52, "interface_energy_J_per_m2": -0.11, "rough_electron_barriers_at_the_semiconductors_upper_and_lower_faces_from_the_field_in_its_middle_eV": [-0.34, 0.12], "depth_of_the_deepest_atom_whose_bonding_differs_from_the_bulks_angstrom": 6.0, "k_mesh": [4, 2, 1], "largest_force_eV_per_angstrom": 0.063, "relaxation_settled": true, "thickest_mixed_layer_angstrom": 4.0, "contact_atoms": 90, "contact_atoms_over_3.6_angstrom_from_the_semiconductors": 53, "structure_from_the_learned_potential": {"lattice_angstrom": [[0.0, 8.351, 0.0], [-12.527, 0.0, 0.0], [-6.201, -4.155, 38.548]], "species": ["Hf", "Hf", "Hf", "Hf", "Ni", "Ni", "Ni", "Ni", "Hf", "Hf", "Hf", "Hf", "Hf", "Hf", "Hf", "Hf", "Ni", "Ni", "Ni", "Ni", "Hf", "Hf", "Hf", "Hf", "As", "As", "Ga", "As", "Ga", "Ga", "Ga", "Ga", "Ga", "Sb", "Sb", "Sb", "Sb", "Sb", "Sb", "Ga", "Ga", "Ga", "Ga", "Ga", "Ga", "As", "As", "As", "As", "As", "As", "Ga", "Ga", "Ga", "Ga", "Ga", "Ga", "Sb", "Sb", "Sb", "Sb", "Sb", "Sb", "Ga", "Ga", "Ga", "Ga", "Ga", "Ga", "As", "As", "As", "As", "As", "As", "Ga", "Ga", "Ga", "Ga", "Ga", "Ga", "Sb", "Sb", "Sb", "Sb", "Sb", "Sb", "Ga", "Ga", "Ga", "Ga", "Ga", "Ga", "As", "As", "As", "As", "As", "As", "Ga", "Ga", "Ga", "Ga", "Ga", "Ga", "Sb", "Sb", "Sb", "Hf", "Sb", "Sb", "Sb", "Ga", "Ga", "Ga", "Ga", "Ga", "Ni", "Hf", "Hf", "Hf", "Ga", "As", "As", "As", "Hf", "As", "As", "As", "Hf", "Hf", "Hf", "Hf", "Ni", "Ni", "Ni", "Ni", "Hf", "Hf", "Hf", "Hf", "Hf", "Hf", "Hf", "Hf", "Ni", "Ni", "Ni", "Ni", "Hf", "Hf", "Hf", "Hf", "Hf", "Hf", "Hf", "Hf", "Ni", "Ni", "Ni", "Ni", "Hf", "Hf", "Hf", "Hf", "Hf", "Hf", "Hf", "Hf", "Ni", "Ni", "Ni", "Ni", "Hf", "Hf", "Hf", "Hf", "Hf", "Hf", "Hf", "Hf", "Ni", "Ni", "Ni", "Ni", "Hf", "Hf", "Hf", "Hf"], "cartesian_positions_angstrom": [[-0.463, 5.206, -16.09], [-3.534, 1.079, -15.993], [-9.86, 1.018, -15.956], [-6.693, 5.218, -15.919], [-7.763, 2.66, -15.703], [-4.632, 6.831, -15.71], [-1.476, 2.663, -15.682], [-10.886, 6.832, -15.673], [-6.749, 0.137, -15.534], [-3.597, 4.33, -15.541], [-0.452, 0.145, -15.526], [-9.873, 4.296, -15.487], [-5.691, 2.631, -14.084], [-2.624, 6.886, -14.05], [-8.829, 6.834, -14.003], [-11.991, 2.659, -13.942], [-1.518, 4.348, -13.801], [-4.644, 0.151, -13.819], [-7.744, 4.346, -13.69], [-10.831, 0.151, -13.436], [-12.022, 5.998, -13.324], [-8.757, 1.918, -13.237], [-2.48, 1.905, -13.027], [-5.848, 6.094, -12.897], [-0.638, 0.049, -12.87], [-6.818, 0.21, -12.826], [-3.761, 4.355, -12.84], [-10.021, 4.326, -12.786], [-6.786, 3.534, -11.607], [-3.883, 8.256, -11.632], [-1.545, 4.976, -11.581], [-10.128, 7.102, -11.497], [-10.81, 1.629, -11.438], [-4.469, 2.378, -10.634], [-3.935, 5.906, -10.46], [-7.847, 6.299, -10.396], [-0.57, 2.21, -10.329], [-8.542, 2.099, -10.12], [-12.243, 6.27, -10.108], [-4.177, 0.062, -8.855], [-8.44, 4.31, -8.698], [-0.093, 0.118, -8.701], [-8.22, 8.296, -8.651], [-12.473, 4.118, -8.6], [-4.181, 4.076, -8.518], [-10.431, 0.006, -7.373], [-10.43, 4.181, -7.222], [-6.175, -0.004, -7.304], [-6.322, 4.167, -7.29], [-2.149, 8.369, -7.333], [-2.062, 4.18, -7.245], [-10.454, 6.304, -5.911], [-10.421, 2.056, -5.91], [-6.251, 6.26, -5.906], [-6.26, 2.078, -5.903], [-2.101, 6.298, -5.906], [-2.093, 2.077, -5.897], [-8.351, 6.264, -4.326], [-8.351, 2.088, -4.326], [-4.176, 6.264, -4.326], [-4.176, 2.088, -4.326], [-12.527, 6.264, -4.326], [0.0, 2.088, -4.326], [-8.351, 8.351, -2.748], [-8.351, 4.176, -2.748], [-4.176, 8.351, -2.748], [-4.176, 4.176, -2.748], [0.0, 0.0, -2.748], [0.0, 4.176, -2.748], [-10.439, 0.0, -1.374], [-10.439, 4.176, -1.374], [-6.264, 0.0, -1.374], [-6.264, 4.176, -1.374], [-2.088, 8.351, -1.374], [-2.088, 4.176, -1.374], [-10.439, 6.264, -0.0], [-10.439, 2.088, -0.0], [-6.264, 6.264, -0.0], [-6.264, 2.088, -0.0], [-2.088, 6.264, -0.0], [-2.088, 2.088, -0.0], [-8.351, 6.264, 1.579], [-8.351, 2.088, 1.579], [-4.176, 6.264, 1.579], [-4.176, 2.088, 1.579], [-12.527, 6.264, 1.579], [0.0, 2.088, 1.579], [-8.351, 8.351, 3.158], [-8.351, 4.176, 3.158], [-4.176, 8.351, 3.158], [-4.176, 4.176, 3.158], [0.0, 0.0, 3.158], [0.0, 4.176, 3.158], [-10.439, 0.0, 4.531], [-10.439, 4.176, 4.531], [-6.264, 0.0, 4.531], [-6.264, 4.176, 4.531], [-2.088, 8.351, 4.531], [-2.088, 4.176, 4.531], [-10.307, 6.244, 5.962], [-10.301, 2.102, 5.94], [-6.324, 6.201, 6.029], [-6.324, 2.096, 5.785], [-2.059, 6.231, 5.8], [-2.063, 2.1, 5.914], [-4.26, 2.27, 7.366], [-0.033, 6.06, 7.395], [-12.465, 2.114, 7.553], [-6.14, -0.053, 7.772], [-3.942, 6.333, 7.675], [-8.193, 2.378, 7.724], [-8.439, 6.066, 7.959], [-0.893, 8.241, 8.663], [-5.368, 4.498, 8.899], [-8.865, 0.229, 9.051], [-3.383, 0.14, 9.332], [-12.304, 4.123, 9.437], [-7.59, 4.12, 9.629], [-1.898, 5.864, 9.95], [-5.366, 1.878, 10.027], [-11.181, 1.411, 10.148], [-9.904, 3.828, 10.46], [-6.708, 7.832, 10.486], [-3.438, 3.642, 10.608], [-12.268, 7.384, 10.76], [-9.546, 6.651, 10.858], [-3.639, 6.971, 11.672], [-0.513, 2.575, 11.75], [-6.98, 2.985, 11.702], [-5.746, 5.344, 11.841], [-2.687, 1.129, 12.021], [-11.92, 5.078, 12.154], [-8.766, 1.068, 12.16], [-1.416, 6.911, 12.517], [-10.801, 2.642, 12.582], [-4.665, 2.829, 12.556], [-7.668, 6.957, 12.576], [-5.6, 0.31, 12.933], [-2.478, 4.447, 12.986], [-8.828, 4.433, 12.964], [-11.884, 0.235, 13.103], [-6.655, 2.812, 14.417], [-3.504, 7.004, 14.378], [-0.412, 2.786, 14.451], [-9.75, 6.939, 14.232], [-10.838, 4.424, 14.622], [-7.674, 0.297, 14.552], [-4.563, 4.49, 14.55], [-1.448, 0.265, 14.609], [-9.784, 1.894, 14.959], [-6.616, 6.082, 14.84], [-3.521, 1.915, 14.888], [-0.371, 6.055, 14.922], [-8.702, 4.448, 16.292], [-5.582, 0.261, 16.289], [-2.472, 4.435, 16.3], [-11.849, 0.226, 16.334], [-10.807, 6.082, 16.662], [-7.678, 1.915, 16.683], [-4.56, 6.108, 16.668], [-1.44, 1.907, 16.705], [-11.831, 3.562, 17.09], [-8.701, 7.743, 17.001], [-5.553, 3.588, 17.05], [-2.434, 7.741, 17.068], [-9.76, 1.901, 18.377], [-6.631, 6.101, 18.367], [-3.504, 1.919, 18.388], [-0.367, 6.082, 18.387], [-1.429, 3.558, 18.739], [-10.81, 7.735, 18.712], [-7.68, 3.568, 18.706], [-4.551, 7.742, 18.723], [-0.376, 1.033, 19.078], [-9.769, 5.221, 19.042], [-6.636, 1.042, 19.051], [-3.513, 5.216, 19.063], [-11.819, 3.554, 20.39], [-8.696, 7.734, 20.364], [-5.567, 3.55, 20.382], [-2.438, 7.719, 20.406], [-1.441, 5.205, 20.753], [-10.834, 1.029, 20.75], [-7.687, 5.213, 20.739], [-4.547, 1.026, 20.759], [-2.458, 2.69, 21.165], [-11.856, 6.882, 21.139], [-8.734, 2.724, 21.126], [-5.586, 6.85, 21.154]]}, "structure_relaxed_in_r2scan": {"lattice_angstrom": [[0.0, 8.351, 0.0], [-12.527, 0.0, 0.0], [-6.201, -4.195, 38.554]], "species": ["Hf", "Hf", "Hf", "Hf", "Ni", "Ni", "Ni", "Ni", "Hf", "Hf", "Hf", "Hf", "Hf", "Hf", "Hf", "Hf", "Ni", "Ni", "Ni", "Ni", "Hf", "Hf", "Hf", "Hf", "As", "As", "Ga", "As", "Ga", "Ga", "Ga", "Ga", "Ga", "Sb", "Sb", "Sb", "Sb", "Sb", "Sb", "Ga", "Ga", "Ga", "Ga", "Ga", "Ga", "As", "As", "As", "As", "As", "As", "Ga", "Ga", "Ga", "Ga", "Ga", "Ga", "Sb", "Sb", "Sb", "Sb", "Sb", "Sb", "Ga", "Ga", "Ga", "Ga", "Ga", "Ga", "As", "As", "As", "As", "As", "As", "Ga", "Ga", "Ga", "Ga", "Ga", "Ga", "Sb", "Sb", "Sb", "Sb", "Sb", "Sb", "Ga", "Ga", "Ga", "Ga", "Ga", "Ga", "As", "As", "As", "As", "As", "As", "Ga", "Ga", "Ga", "Ga", "Ga", "Ga", "Sb", "Sb", "Sb", "Hf", "Sb", "Sb", "Sb", "Ga", "Ga", "Ga", "Ga", "Ga", "Ni", "Hf", "Hf", "Hf", "Ga", "As", "As", "As", "Hf", "As", "As", "As", "Hf", "Hf", "Hf", "Hf", "Ni", "Ni", "Ni", "Ni", "Hf", "Hf", "Hf", "Hf", "Hf", "Hf", "Hf", "Hf", "Ni", "Ni", "Ni", "Ni", "Hf", "Hf", "Hf", "Hf", "Hf", "Hf", "Hf", "Hf", "Ni", "Ni", "Ni", "Ni", "Hf", "Hf", "Hf", "Hf", "Hf", "Hf", "Hf", "Hf", "Ni", "Ni", "Ni", "Ni", "Hf", "Hf", "Hf", "Hf", "Hf", "Hf", "Hf", "Hf", "Ni", "Ni", "Ni", "Ni", "Hf", "Hf", "Hf", "Hf"], "cartesian_positions_angstrom": [[-0.441, 5.227, -16.113], [-3.507, 1.074, -16.068], [-9.861, 1.026, -15.99], [-6.699, 5.204, -15.956], [-7.746, 2.639, -15.735], [-4.655, 6.802, -15.802], [-1.464, 2.652, -15.683], [-10.853, 6.845, -15.662], [-6.757, 0.157, -15.541], [-3.583, 4.375, -15.547], [-0.424, 0.196, -15.524], [-9.819, 4.33, -15.479], [-5.644, 2.662, -14.084], [-2.581, 6.905, -14.175], [-8.787, 6.875, -13.94], [-11.914, 2.705, -13.973], [-1.473, 4.335, -13.794], [-4.637, 0.162, -13.972], [-7.706, 4.33, -13.686], [-10.848, 0.141, -13.45], [-11.999, 6.004, -13.348], [-8.733, 1.908, -13.268], [-2.447, 1.934, -13.044], [-5.784, 6.097, -12.973], [-0.665, 0.003, -12.874], [-6.752, 0.24, -12.827], [-3.751, 4.346, -12.843], [-9.991, 4.326, -12.786], [-6.739, 3.405, -11.602], [-3.814, 8.189, -11.863], [-1.633, 5.193, -11.634], [-10.153, 7.151, -11.478], [-10.808, 1.666, -11.483], [-4.424, 2.188, -10.546], [-3.989, 6.02, -10.374], [-7.859, 6.261, -10.443], [-0.554, 2.191, -10.359], [-8.559, 2.087, -10.115], [-12.247, 6.258, -10.1], [-4.225, 0.006, -8.759], [-8.464, 4.304, -8.704], [-0.113, 0.113, -8.724], [-8.226, 8.258, -8.688], [-12.439, 4.095, -8.62], [-4.164, 4.038, -8.584], [-10.439, 0.002, -7.389], [-10.428, 4.184, -7.193], [-6.234, -0.023, -7.243], [-6.318, 4.151, -7.315], [-2.138, 8.366, -7.297], [-2.05, 4.174, -7.266], [-10.457, 6.324, -5.916], [-10.416, 2.036, -5.921], [-6.256, 6.224, -5.908], [-6.267, 2.086, -5.906], [-2.1, 6.278, -5.914], [-2.091, 2.083, -5.905], [-8.351, 6.264, -4.326], [-8.351, 2.088, -4.326], [-4.176, 6.264, -4.326], [-4.176, 2.088, -4.326], [-12.527, 6.264, -4.326], [0.0, 2.088, -4.326], [-8.351, 8.351, -2.748], [-8.351, 4.176, -2.748], [-4.176, 8.351, -2.748], [-4.176, 4.176, -2.748], [0.0, 0.0, -2.748], [0.0, 4.176, -2.748], [-10.439, 0.0, -1.374], [-10.439, 4.176, -1.374], [-6.264, 0.0, -1.374], [-6.264, 4.176, -1.374], [-2.088, 8.351, -1.374], [-2.088, 4.176, -1.374], [-10.439, 6.264, 0.0], [-10.439, 2.088, 0.0], [-6.264, 6.264, 0.0], [-6.264, 2.088, 0.0], [-2.088, 6.264, 0.0], [-2.088, 2.088, 0.0], [-8.351, 6.264, 1.579], [-8.351, 2.088, 1.579], [-4.176, 6.264, 1.579], [-4.176, 2.088, 1.579], [-12.527, 6.264, 1.579], [0.0, 2.088, 1.579], [-8.351, 8.351, 3.158], [-8.351, 4.176, 3.158], [-4.176, 8.351, 3.158], [-4.176, 4.176, 3.158], [0.0, 0.0, 3.158], [0.0, 4.176, 3.158], [-10.439, 0.0, 4.531], [-10.439, 4.176, 4.531], [-6.264, 0.0, 4.531], [-6.264, 4.176, 4.531], [-2.088, 8.351, 4.531], [-2.088, 4.176, 4.531], [-10.292, 6.252, 5.964], [-10.297, 2.111, 5.977], [-6.352, 6.227, 6.007], [-6.393, 2.102, 5.822], [-2.069, 6.233, 5.803], [-2.078, 2.1, 5.94], [-4.291, 2.288, 7.359], [-0.033, 6.077, 7.37], [-12.473, 2.16, 7.574], [-6.152, -0.052, 7.791], [-3.96, 6.318, 7.66], [-8.24, 2.452, 7.805], [-8.451, 6.149, 7.964], [-0.855, 8.242, 8.654], [-5.359, 4.482, 8.929], [-8.844, 0.273, 9.102], [-3.369, 0.104, 9.274], [-12.279, 4.146, 9.47], [-7.59, 4.213, 9.652], [-1.911, 5.834, 9.974], [-5.314, 1.841, 10.065], [-11.229, 1.385, 10.21], [-9.855, 3.774, 10.474], [-6.654, 7.811, 10.512], [-3.374, 3.619, 10.59], [-12.233, 7.328, 10.751], [-9.48, 6.619, 10.891], [-3.617, 6.985, 11.679], [-0.489, 2.585, 11.792], [-6.965, 2.984, 11.686], [-5.675, 5.319, 11.91], [-2.644, 1.11, 12.05], [-11.856, 5.065, 12.179], [-8.716, 1.051, 12.17], [-1.396, 6.873, 12.525], [-10.748, 2.627, 12.625], [-4.629, 2.806, 12.566], [-7.65, 6.957, 12.612], [-5.564, 0.268, 12.938], [-2.438, 4.388, 13.004], [-8.791, 4.402, 12.984], [-11.818, 0.172, 13.107], [-6.62, 2.78, 14.39], [-3.471, 6.931, 14.387], [-0.375, 2.704, 14.466], [-9.704, 6.902, 14.255], [-10.809, 4.4, 14.645], [-7.655, 0.306, 14.573], [-4.545, 4.478, 14.541], [-1.45, 0.26, 14.583], [-9.771, 1.885, 14.995], [-6.614, 6.059, 14.876], [-3.533, 1.886, 14.921], [-0.362, 6.038, 14.953], [-8.688, 4.435, 16.311], [-5.586, 0.237, 16.305], [-2.475, 4.402, 16.316], [-11.849, 0.211, 16.353], [-10.796, 6.07, 16.66], [-7.66, 1.918, 16.676], [-4.55, 6.089, 16.672], [-1.443, 1.885, 16.713], [-11.835, 3.542, 17.09], [-8.695, 7.738, 17.011], [-5.554, 3.575, 17.04], [-2.424, 7.729, 17.049], [-9.746, 1.883, 18.352], [-6.615, 6.084, 18.356], [-3.51, 1.886, 18.38], [-0.36, 6.053, 18.378], [-1.438, 3.534, 18.735], [-10.81, 7.711, 18.714], [-7.674, 3.561, 18.706], [-4.545, 7.723, 18.724], [-0.374, 1.022, 19.083], [-9.758, 5.213, 19.041], [-6.619, 1.025, 19.052], [-3.495, 5.198, 19.072], [-11.81, 3.546, 20.37], [-8.678, 7.718, 20.365], [-5.565, 3.531, 20.386], [-2.438, 7.7, 20.406], [-1.45, 5.182, 20.753], [-10.837, 1.007, 20.727], [-7.675, 5.2, 20.729], [-4.54, 1.007, 20.77], [-2.467, 2.658, 21.155], [-11.862, 6.85, 21.116], [-8.73, 2.672, 21.082], [-5.589, 6.848, 21.146]]}}, {"contact_face": "(001)", "contact_strains_percent": [3.6, 3.6], "area_angstrom2": 87.2, "formula": "As24Ga43Hf41Ni23Sb20", "electron_barrier_eV": 0.17, "hole_barrier_eV": 0.25, "interface_energy_J_per_m2": 0.1, "rough_electron_barriers_at_the_semiconductors_upper_and_lower_faces_from_the_field_in_its_middle_eV": [-0.05, 0.39], "k_mesh": [4, 4, 1], "largest_force_eV_per_angstrom": 0.068, "relaxation_settled": true, "thickest_mixed_layer_angstrom": 2.2, "contact_atoms": 64, "contact_atoms_over_3.6_angstrom_from_the_semiconductors": 39, "structure_from_the_learned_potential": {"lattice_angstrom": [[4.176, 8.351, 0.0], [-8.351, 4.176, 0.0], [-4.32, 0.021, 37.897]], "species": ["Ni", "Ni", "Ni", "Ni", "Hf", "Hf", "Hf", "Hf", "Hf", "Hf", "Hf", "Hf", "Ga", "Ni", "Ni", "Ni", "As", "As", "As", "As", "As", "Ga", "Ga", "Ga", "Hf", "Ga", "Sb", "Sb", "Sb", "Sb", "Sb", "Ga", "Ga", "Ga", "Ga", "Ga", "As", "As", "As", "As", "As", "Ga", "Ga", "Ga", "Ga", "Ga", "Sb", "Sb", "Sb", "Sb", "Sb", "Ga", "Ga", "Ga", "Ga", "Ga", "As", "As", "As", "As", "As", "Ga", "Ga", "Ga", "Ga", "Ga", "Sb", "Sb", "Sb", "Sb", "Sb", "Ga", "Ga", "Ga", "Ga", "Ga", "As", "As", "As", "As", "As", "Ga", "Ga", "Ga", "Ga", "Ga", "Sb", "Sb", "Sb", "Sb", "Sb", "Ga", "Ga", "Ga", "Ga", "Ga", "Ga", "Ga", "Ga", "As", "As", "As", "As", "Ni", "Ni", "Ni", "Ni", "Hf", "Hf", "Hf", "Hf", "Hf", "Hf", "Hf", "Hf", "Ni", "Ni", "Ni", "Ni", "Hf", "Hf", "Hf", "Hf", "Hf", "Hf", "Hf", "Hf", "Ni", "Ni", "Ni", "Ni", "Hf", "Hf", "Hf", "Hf", "Hf", "Hf", "Hf", "Hf", "Ni", "Ni", "Ni", "Ni", "Hf", "Hf", "Hf", "Hf", "Hf", "Hf", "Hf", "Hf"], "cartesian_positions_angstrom": [[2.264, 8.327, -16.509], [0.179, 4.126, -16.507], [-3.996, 6.241, -16.468], [-1.924, 10.382, -16.429], [-1.58, 2.432, -15.346], [1.878, 5.922, -15.264], [-3.751, 8.59, -15.236], [-1.488, 5.836, -15.232], [-3.72, 12.121, -15.238], [-4.274, 3.834, -15.236], [-6.432, 6.557, -15.194], [-0.052, 8.662, -15.164], [-1.943, 10.398, -13.935], [-3.872, 6.192, -13.883], [2.248, 8.338, -13.886], [0.175, 4.063, -13.892], [-0.196, 1.547, -13.337], [-2.056, 7.782, -13.278], [-5.776, 8.414, -13.219], [-5.69, 4.688, -13.216], [-2.262, 4.198, -13.173], [0.566, 6.686, -12.975], [-3.478, 1.808, -12.903], [-4.576, 10.755, -12.902], [-6.73, 6.543, -11.715], [-2.236, 6.065, -11.433], [-0.421, 10.446, -10.33], [-3.494, 10.472, -10.334], [0.147, 6.21, -10.324], [-0.758, 2.087, -10.168], [-4.414, 6.258, -10.06], [-8.278, 4.212, -8.755], [0.001, 8.346, -8.748], [0.06, 4.064, -8.679], [-4.075, 8.434, -8.669], [-4.188, 4.119, -8.597], [-6.273, 4.189, -7.247], [2.143, 4.224, -7.308], [2.108, 8.32, -7.359], [-2.066, 4.185, -7.284], [-2.034, 8.342, -7.267], [-2.088, 10.439, -5.898], [-6.253, 6.302, -5.912], [2.075, 6.296, -5.918], [-2.084, 2.06, -5.942], [-2.093, 6.255, -5.897], [-4.176, 2.088, -4.326], [-4.176, 6.264, -4.326], [-4.176, 10.439, -4.326], [0.0, 2.088, -4.326], [0.0, 6.264, -4.326], [-4.176, 4.176, -2.748], [-4.176, 8.351, -2.748], [0.0, 0.0, -2.748], [0.0, 4.176, -2.748], [0.0, 8.351, -2.748], [-6.264, 4.176, -1.374], [2.088, 4.176, -1.374], [2.088, 8.351, -1.374], [-2.088, 4.176, -1.374], [-2.088, 8.351, -1.374], [-2.088, 10.439, -0.0], [-6.264, 6.264, -0.0], [2.088, 6.264, -0.0], [-2.088, 2.088, -0.0], [-2.088, 6.264, -0.0], [-4.176, 2.088, 1.579], [-4.176, 6.264, 1.579], [-4.176, 10.439, 1.579], [0.0, 2.088, 1.579], [0.0, 6.264, 1.579], [-4.176, 4.176, 3.158], [-4.176, 8.351, 3.158], [0.0, 0.0, 3.158], [0.0, 4.176, 3.158], [0.0, 8.351, 3.158], [-6.264, 4.176, 4.531], [2.088, 4.176, 4.531], [2.088, 8.351, 4.531], [-2.088, 4.176, 4.531], [-2.088, 8.351, 4.531], [-2.128, 10.457, 5.936], [-6.194, 6.268, 5.85], [2.085, 6.264, 5.96], [-2.161, 2.086, 5.853], [-2.057, 6.246, 5.938], [-0.001, 2.078, 7.272], [-4.153, 6.49, 7.542], [-0.031, 10.218, 7.539], [-4.181, 10.221, 7.614], [0.002, 6.457, 7.614], [-2.061, 8.341, 8.748], [-4.214, 4.178, 8.785], [4.022, 8.395, 8.807], [0.169, 4.109, 8.812], [-3.99, 6.792, 10.373], [-0.145, 9.908, 10.377], [-3.704, 10.16, 10.424], [-0.434, 6.531, 10.43], [-6.595, 4.256, 10.48], [-6.327, 8.027, 10.495], [2.178, 8.668, 10.498], [-1.714, 4.077, 10.5], [-2.07, 8.346, 11.088], [-4.149, 4.169, 11.12], [0.011, 2.081, 11.254], [2.102, 6.262, 11.264], [-1.679, 10.748, 12.521], [-2.46, 5.944, 12.52], [-5.94, 5.94, 12.517], [-2.381, 2.395, 12.527], [3.86, 7.995, 12.546], [0.354, 4.524, 12.55], [-4.525, 8.738, 12.583], [0.38, 7.954, 12.59], [-4.159, 4.171, 13.739], [-2.071, 8.345, 13.77], [0.021, 2.081, 13.786], [2.106, 6.257, 13.829], [-1.73, 3.869, 15.052], [-3.758, 10.162, 15.058], [-3.89, 6.635, 15.046], [2.412, 8.71, 15.064], [-0.249, 10.05, 15.044], [1.802, 3.799, 15.062], [-6.593, 4.465, 15.047], [-0.39, 6.521, 15.06], [0.017, 2.08, 16.333], [-2.071, 8.343, 16.318], [-4.157, 4.166, 16.325], [2.106, 6.253, 16.346], [-5.883, 5.964, 17.598], [0.38, 8.012, 17.598], [0.316, 4.526, 17.604], [-1.752, 10.79, 17.592], [3.898, 7.978, 17.603], [-2.386, 5.887, 17.595], [-2.435, 2.362, 17.601], [-4.522, 8.662, 17.598], [-4.152, 4.161, 18.849], [2.107, 6.246, 18.875], [0.023, 2.079, 18.876], [-2.066, 8.339, 18.857], [-1.712, 3.851, 20.148], [-3.81, 10.151, 20.154], [-3.868, 6.643, 20.133], [2.402, 8.676, 20.167], [-0.243, 10.021, 20.111], [1.826, 3.82, 20.163], [-6.613, 4.471, 20.126], [-0.343, 6.511, 20.154]]}, "structure_relaxed_in_r2scan": {"lattice_angstrom": [[4.176, 8.351, 0.0], [-8.351, 4.176, 0.0], [-4.324, 0.041, 37.853]], "species": ["Ni", "Ni", "Ni", "Ni", "Hf", "Hf", "Hf", "Hf", "Hf", "Hf", "Hf", "Hf", "Ga", "Ni", "Ni", "Ni", "As", "As", "As", "As", "As", "Ga", "Ga", "Ga", "Hf", "Ga", "Sb", "Sb", "Sb", "Sb", "Sb", "Ga", "Ga", "Ga", "Ga", "Ga", "As", "As", "As", "As", "As", "Ga", "Ga", "Ga", "Ga", "Ga", "Sb", "Sb", "Sb", "Sb", "Sb", "Ga", "Ga", "Ga", "Ga", "Ga", "As", "As", "As", "As", "As", "Ga", "Ga", "Ga", "Ga", "Ga", "Sb", "Sb", "Sb", "Sb", "Sb", "Ga", "Ga", "Ga", "Ga", "Ga", "As", "As", "As", "As", "As", "Ga", "Ga", "Ga", "Ga", "Ga", "Sb", "Sb", "Sb", "Sb", "Sb", "Ga", "Ga", "Ga", "Ga", "Ga", "Ga", "Ga", "Ga", "As", "As", "As", "As", "Ni", "Ni", "Ni", "Ni", "Hf", "Hf", "Hf", "Hf", "Hf", "Hf", "Hf", "Hf", "Ni", "Ni", "Ni", "Ni", "Hf", "Hf", "Hf", "Hf", "Hf", "Hf", "Hf", "Hf", "Ni", "Ni", "Ni", "Ni", "Hf", "Hf", "Hf", "Hf", "Hf", "Hf", "Hf", "Hf", "Ni", "Ni", "Ni", "Ni", "Hf", "Hf", "Hf", "Hf", "Hf", "Hf", "Hf", "Hf"], "cartesian_positions_angstrom": [[2.279, 8.319, -16.503], [0.191, 4.105, -16.514], [-3.974, 6.207, -16.474], [-1.914, 10.336, -16.453], [-1.541, 2.41, -15.308], [1.897, 5.881, -15.262], [-3.757, 8.558, -15.262], [-1.464, 5.822, -15.223], [-3.673, 12.1, -15.288], [-4.246, 3.799, -15.24], [-6.391, 6.531, -15.204], [-0.056, 8.624, -15.161], [-1.932, 10.375, -13.877], [-3.811, 6.126, -13.854], [2.266, 8.321, -13.837], [0.193, 4.048, -13.867], [-0.098, 1.443, -13.341], [-2.054, 7.783, -13.284], [-5.766, 8.414, -13.204], [-5.714, 4.693, -13.202], [-2.231, 4.168, -13.164], [0.638, 6.659, -12.957], [-3.458, 1.763, -12.897], [-4.533, 10.759, -12.926], [-6.742, 6.574, -11.7], [-2.292, 6.063, -11.452], [-0.436, 10.458, -10.332], [-3.493, 10.492, -10.351], [0.1, 6.207, -10.338], [-0.749, 2.108, -10.133], [-4.44, 6.271, -10.035], [-8.278, 4.219, -8.738], [-0.019, 8.346, -8.755], [0.036, 4.093, -8.657], [-4.076, 8.463, -8.663], [-4.201, 4.118, -8.583], [-6.28, 4.191, -7.226], [2.135, 4.24, -7.301], [2.098, 8.314, -7.358], [-2.074, 4.201, -7.265], [-2.037, 8.345, -7.256], [-2.088, 10.438, -5.895], [-6.25, 6.313, -5.913], [2.073, 6.297, -5.912], [-2.081, 2.059, -5.946], [-2.099, 6.264, -5.89], [-4.176, 2.088, -4.326], [-4.176, 6.264, -4.326], [-4.176, 10.439, -4.326], [0.0, 2.088, -4.326], [0.0, 6.264, -4.326], [-4.176, 4.176, -2.748], [-4.176, 8.351, -2.748], [0.0, 0.0, -2.748], [0.0, 4.176, -2.748], [0.0, 8.351, -2.748], [-6.264, 4.176, -1.374], [2.088, 4.176, -1.374], [2.088, 8.351, -1.374], [-2.088, 4.176, -1.374], [-2.088, 8.351, -1.374], [-2.088, 10.439, 0.0], [-6.264, 6.264, 0.0], [2.088, 6.264, 0.0], [-2.088, 2.088, 0.0], [-2.088, 6.264, 0.0], [-4.176, 2.088, 1.579], [-4.176, 6.264, 1.579], [-4.176, 10.439, 1.579], [0.0, 2.088, 1.579], [0.0, 6.264, 1.579], [-4.176, 4.176, 3.158], [-4.176, 8.351, 3.158], [0.0, 0.0, 3.158], [0.0, 4.176, 3.158], [0.0, 8.351, 3.158], [-6.264, 4.176, 4.531], [2.088, 4.176, 4.531], [2.088, 8.351, 4.531], [-2.088, 4.176, 4.531], [-2.088, 8.351, 4.531], [-2.128, 10.455, 5.946], [-6.19, 6.272, 5.85], [2.09, 6.264, 5.962], [-2.162, 2.081, 5.851], [-2.051, 6.245, 5.95], [0.001, 2.082, 7.261], [-4.159, 6.498, 7.553], [-0.02, 10.208, 7.55], [-4.187, 10.228, 7.621], [0.015, 6.456, 7.619], [-2.07, 8.349, 8.723], [-4.231, 4.176, 8.756], [4.075, 8.412, 8.822], [0.109, 4.099, 8.826], [-3.992, 6.796, 10.372], [-0.148, 9.9, 10.374], [-3.729, 10.125, 10.421], [-0.414, 6.568, 10.42], [-6.54, 4.294, 10.483], [-6.378, 8.081, 10.504], [2.225, 8.613, 10.506], [-1.775, 4.05, 10.502], [-2.07, 8.347, 11.094], [-4.151, 4.169, 11.095], [0.013, 2.076, 11.273], [2.101, 6.26, 11.219], [-1.686, 10.762, 12.508], [-2.457, 5.935, 12.508], [-5.946, 5.95, 12.531], [-2.375, 2.386, 12.537], [3.898, 7.991, 12.564], [0.308, 4.521, 12.566], [-4.543, 8.701, 12.57], [0.394, 7.989, 12.572], [-4.158, 4.169, 13.747], [-2.073, 8.345, 13.768], [0.016, 2.08, 13.816], [2.103, 6.256, 13.84], [-1.741, 3.871, 15.059], [-3.74, 10.174, 15.042], [-3.913, 6.662, 15.037], [2.432, 8.689, 15.066], [-0.233, 10.024, 15.035], [1.779, 3.816, 15.065], [-6.579, 4.464, 15.055], [-0.406, 6.513, 15.039], [0.016, 2.078, 16.324], [-2.071, 8.342, 16.292], [-4.161, 4.167, 16.293], [2.105, 6.255, 16.339], [-5.885, 5.978, 17.579], [0.382, 7.979, 17.578], [0.284, 4.53, 17.588], [-1.717, 10.783, 17.578], [3.926, 7.974, 17.589], [-2.431, 5.902, 17.576], [-2.429, 2.353, 17.574], [-4.518, 8.697, 17.587], [-4.153, 4.166, 18.822], [2.113, 6.25, 18.856], [0.023, 2.073, 18.844], [-2.065, 8.34, 18.836], [-1.718, 3.852, 20.093], [-3.755, 10.169, 20.129], [-3.895, 6.686, 20.118], [2.414, 8.678, 20.122], [-0.212, 9.999, 20.073], [1.815, 3.827, 20.096], [-6.585, 4.468, 20.088], [-0.38, 6.488, 20.105]]}}], "notes_on_the_results": {"notes": ["at electron barriers under 0.19 eV the Fermi level is inside r²SCAN's own conduction band, whose electrons may hold the barrier up", "in all of its cells the two crystals have mixed, so the interface isn't abrupt: the barrier there is that of the mixed layer found, and not of the contact's own crystal and face, and the interface energy includes the heat of that reaction, as far as this thin cell and short search let it go", "the search could add or remove atoms at the chemical potentials given, as if from a reservoir, and the interface energy includes what that gained; had the two crystals been their only source, with pure elements left over or the alloy's proportions shifted, the same cells would give 0.11 J/m², or less if those elements reacted in turn", "along (001) this ordered alloy is a stack of pure planes, and the search tried only three of each face's four endings, so which parent compound's layer meets the contact, and a surplus of up to a plane, may come from that limit or from only a slight preference"]}, "run_times": ["structure search with the learned potential PET-MAD, 2 runs (151 to 189 atoms): 664 to 833 s each on 16 vCPUs (AMD EPYC).", "r²SCAN relaxation of a contact's cell in our DFT code, 2 runs (151 to 189 atoms): 167 to 262 s each on 32 vCPUs (AMD EPYC).", "r²SCAN single point of a contact's cell in our DFT code, 2 runs (151 to 189 atoms): 170 to 187 s each on 32 vCPUs (AMD EPYC).", "r²SCAN single point of the bulk semiconductor in our DFT code (4 atoms): 6 s on 16 vCPUs (Intel Xeon).", "r²SCAN single points of the bulk references in our DFT code, 5 runs (2 to 6 atoms): 5 to 31 s each on 8 vCPUs (AMD EPYC, Intel Xeon).", "r²SCAN single points of the bulk references in our DFT code, 2 runs (1 to 2 atoms): 4 to 6 s each on 16 vCPUs (AMD EPYC)."]}